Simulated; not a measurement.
{"series": "Trapped holes in amorphous In–Ga–Zn oxide (In:Ga:Zn = 1:1:2)", "what_changes": "the site", "about": "These values are gathered from the members' own records, and the series may have further members that aren't given here. A pair of members is compared in the methods that have both. The methods disagree on it if two put it in opposite orders, each by more than any stated margin, and it's otherwise too close to tell if one is within that margin. Signs are counted likewise. A percentage is null where the mean size is within the margin. Agreement between methods doesn't show that they're right.", "quantities": [{"quantity": "the level (+2/0) from the conduction edge, in eV", "methods_and_checks": ["Plane-wave PAW DFT in our DFT code, in periodic amorphous cells of about 72 metal atoms that a learned potential quenched and r²SCAN relaxed. r²SCAN found the structures, and the hybrids are single points there. DD-PBE0 has 1/ε∞ of exact exchange, and HISS is a double range-separated hybrid. Each site is an O that was chosen for having the largest share of its cell's highest filled level in r²SCAN. \"HSE06, relaxed\" is no single point, but has each structure converged again in HSE06. At each charge DFT relaxed starting structures about the site. Where a first round of those gave a form of the wanted sort, with an even number of electrons, a learned potential proposed more. The lowest form of that sort was taken, which needn't be the lowest in the cell. Where hops were searched, it then settled, step by step, into any lower minimum that it reaches with its charge kept, either over less than 0.2 eV or, if that minimum is no hop away, by a way no higher than its lowest hop. The film wasn't annealed about it. No atom comes or goes, and charge 0 is the perfect film. At +2 two O are bonded, as a peroxide. The first starts lay within about 3.5 Å of the chosen O, and were followed wherever they relaxed to. At +1 one hole is trapped, within 4.2 Å of the chosen O, and may lie on other atoms. A single hole counts as trapped if two atoms have at least 0.45 of its spin in r²SCAN, by Hirshfeld's moments. r²SCAN tends to spread a hole, and to distort the film too little about it. It may find none where a hybrid would, and the hybrids' single points may bind one too weakly. That, or a missed form, would make the correlation energy U too low. So a hole was also relaxed in HSE06 directly, with the metals pushed back from one O near the defect, and the spin set there. It began from r²SCAN's lowest minimum, or from the form with no hole, and r²SCAN's starts may include its result. In \"HSE06, relaxed\", levels and comparisons between sites take the lower of the two forms, unless that hole went over 4.2 Å away. Where it's over 0.1 eV the lower, those comparisons leave out the other methods' values that involve this charge, as a film's means always do. They leave out those values in every method where HSE06's hole didn't stay at the defect, and r²SCAN's lies over 0.2 eV above one that spread or went elsewhere. A formation energy has the Fermi level at the same method's conduction edge and has Kumagai and Oba's correction for a charge's images. A level (q/q′) is the Fermi level at which those charges' lowest forms tie. Unless they say otherwise, levels are counted from the same method's conduction edge in the perfect cell, with its atoms at rest, so a positive one is in the band. The valence edge is that cell's highest filled level, and a level under it means that the holes would rather be in the band. Two charges' forms may lie at different places, and what is calculated from both then includes the energy of that move. A site that has no such form, as one that traps nothing, has no value. At 30 sites of ten such defects in three compositions, r²SCAN's search was repeated with up to twice the starts and other random shakes. Of their 55 forms, 51 kept their energy within 0.05 eV. The other four differed by 0.3 to 0.5 eV (20 to 35% of r²SCAN's mean gap), two each way, so a search can miss a lower form. In cells four times as large, relaxed again in r²SCAN at the lower cutoff and with no new search, 55 formation energies moved by 0.13 eV, and 39 levels by 0.12 (root mean squares; both about 9% of that gap). Those of charged added O, of two holes and of two trapped electrons moved by up to 0.5. One lone hole spread further there. At the same structures, 16 r²SCAN levels differed in VASP by 0.04 eV, and 47 formation energies by 0.08 (root mean squares; 3 and 6% of that gap). From each method's conduction edge, 27 two-electron levels of added O, and of N, F or Cl in an O's place, lay on average 0.60 eV higher in r²SCAN than in the RPA with G₀W₀'s edge, and 0.42 higher in HSE06 (20 and 14% of G₀W₀'s gap). DD-PBE0's and HISS's differed from the RPA's by 2 and 4% of it (root mean squares). No energy or level of this defect in an amorphous film was compared with a measurement, so those and their trends with composition are unchecked. We found no sound measured energy of a peroxide of In, Ga or Zn. In crystals, the enthalpies of making Li₂O₂, SrO₂ and BaO₂ from their metals' oxides and O₂ were compared with measured ones, at 298 K and with r²SCAN's harmonic modes. HSE06's were too high by 0.29 eV for each added O (a root mean square; 49% of their size), which misses our bar of 0.2 eV, DD-PBE0's by 49%, HISS's by 41% and r²SCAN's by 27%. HSE06's changes between metals were off by 17% of the measured changes, within our bar of 50%. In crystalline β-Ga₂O₃ a spin resonance is put down to a hole that traps itself on one O, though that is disputed. r²SCAN's search found none there, which is a miss. HSE06's direct relaxation was added after that, and so doesn't count, but traps one, with its level 0.14 eV (3% of the gap) over the valence edge. HSE06's gap of amorphous InGaZnO₄ is 21% under measured ones, and DD-PBE0's and HISS's are 8 to 9% over."], "members": [{"member": "cell 1, site 155", "r²SCAN": -1.67, "HSE06": -1.88, "DD-PBE0": -2.31, "HISS": -2.41, "HSE06, relaxed": -1.91}, {"member": "cell 2, site 155", "r²SCAN": -1.61, "HSE06": -1.83, "DD-PBE0": -2.27, "HISS": -2.31, "HSE06, relaxed": -1.85}, {"member": "cell 3, site 112", "r²SCAN": -1.56, "HSE06": -1.74, "DD-PBE0": -2.16, "HISS": -2.2, "HSE06, relaxed": -1.78}, {"member": "cell 4, site 160", "r²SCAN": -1.59, "HSE06": -1.79, "DD-PBE0": -2.23, "HISS": -2.29, "HSE06, relaxed": -1.8}, {"member": "cell 5, site 84", "r²SCAN": -1.53, "HSE06": -1.74, "DD-PBE0": -2.17, "HISS": -2.23, "HSE06, relaxed": -1.75}, {"member": "cell 6, site 129", "r²SCAN": -1.78, "HSE06": -2.02, "DD-PBE0": -2.45, "HISS": -2.48, "HSE06, relaxed": -2.03}, {"member": "cell 7, site 138", "note": "Its defect led to a lower form of the cell.", "r²SCAN": -1.43, "HSE06": -1.67, "DD-PBE0": -2.09, "HISS": -2.08, "HSE06, relaxed": -1.7}, {"member": "cell 8, site 82", "r²SCAN": -1.58, "HSE06": -1.8, "DD-PBE0": -2.23, "HISS": -2.27, "HSE06, relaxed": -1.82}], "agreement": {"margin": 0.05, "all methods": {"on_each_member's_sign": {"agree": 8, "disagree": 0}, "on_each_pair's_order": {"agree": 17, "disagree": 0, "too_close_to_tell": 11}}, "HSE06 against r²SCAN": {"on_each_member's_sign": {"agree": 8, "disagree": 0}, "on_each_pair's_order": {"agree": 18, "disagree": 0, "too_close_to_tell": 10}, "mean_difference": -0.215, "mean_absolute_difference_as_percent_of_the_mean_size": 13.5, "mean_absolute_difference_in_changes_between_members_as_percent_of_their_mean_size": 19.9}, "DD-PBE0 against r²SCAN": {"on_each_member's_sign": {"agree": 8, "disagree": 0}, "on_each_pair's_order": {"agree": 19, "disagree": 0, "too_close_to_tell": 9}, "mean_difference": -0.645, "mean_absolute_difference_as_percent_of_the_mean_size": 40.5, "mean_absolute_difference_in_changes_between_members_as_percent_of_their_mean_size": 19.9}, "HISS against r²SCAN": {"on_each_member's_sign": {"agree": 8, "disagree": 0}, "on_each_pair's_order": {"agree": 20, "disagree": 0, "too_close_to_tell": 8}, "mean_difference": -0.69, "mean_absolute_difference_as_percent_of_the_mean_size": 43.3, "mean_absolute_difference_in_changes_between_members_as_percent_of_their_mean_size": 29.6}, "HSE06, relaxed against r²SCAN": {"on_each_member's_sign": {"agree": 8, "disagree": 0}, "on_each_pair's_order": {"agree": 18, "disagree": 0, "too_close_to_tell": 10}, "mean_difference": -0.236, "mean_absolute_difference_as_percent_of_the_mean_size": 14.8, "mean_absolute_difference_in_changes_between_members_as_percent_of_their_mean_size": 19.0}}}, {"quantity": "the level (+2/+1) from the conduction edge, in eV", "methods_and_checks": ["Plane-wave PAW DFT in our DFT code, in periodic amorphous cells of about 72 metal atoms that a learned potential quenched and r²SCAN relaxed. r²SCAN found the structures, and the hybrids are single points there. DD-PBE0 has 1/ε∞ of exact exchange, and HISS is a double range-separated hybrid. Each site is an O that was chosen for having the largest share of its cell's highest filled level in r²SCAN. \"HSE06, relaxed\" is no single point, but has each structure converged again in HSE06. At each charge DFT relaxed starting structures about the site. Where a first round of those gave a form of the wanted sort, with an even number of electrons, a learned potential proposed more. The lowest form of that sort was taken, which needn't be the lowest in the cell. Where hops were searched, it then settled, step by step, into any lower minimum that it reaches with its charge kept, either over less than 0.2 eV or, if that minimum is no hop away, by a way no higher than its lowest hop. The film wasn't annealed about it. No atom comes or goes, and charge 0 is the perfect film. At +2 two O are bonded, as a peroxide. The first starts lay within about 3.5 Å of the chosen O, and were followed wherever they relaxed to. At +1 one hole is trapped, within 4.2 Å of the chosen O, and may lie on other atoms. A single hole counts as trapped if two atoms have at least 0.45 of its spin in r²SCAN, by Hirshfeld's moments. r²SCAN tends to spread a hole, and to distort the film too little about it. It may find none where a hybrid would, and the hybrids' single points may bind one too weakly. That, or a missed form, would make the correlation energy U too low. So a hole was also relaxed in HSE06 directly, with the metals pushed back from one O near the defect, and the spin set there. It began from r²SCAN's lowest minimum, or from the form with no hole, and r²SCAN's starts may include its result. In \"HSE06, relaxed\", levels and comparisons between sites take the lower of the two forms, unless that hole went over 4.2 Å away. Where it's over 0.1 eV the lower, those comparisons leave out the other methods' values that involve this charge, as a film's means always do. They leave out those values in every method where HSE06's hole didn't stay at the defect, and r²SCAN's lies over 0.2 eV above one that spread or went elsewhere. A formation energy has the Fermi level at the same method's conduction edge and has Kumagai and Oba's correction for a charge's images. A level (q/q′) is the Fermi level at which those charges' lowest forms tie. Unless they say otherwise, levels are counted from the same method's conduction edge in the perfect cell, with its atoms at rest, so a positive one is in the band. The valence edge is that cell's highest filled level, and a level under it means that the holes would rather be in the band. Two charges' forms may lie at different places, and what is calculated from both then includes the energy of that move. A site that has no such form, as one that traps nothing, has no value. At 30 sites of ten such defects in three compositions, r²SCAN's search was repeated with up to twice the starts and other random shakes. Of their 55 forms, 51 kept their energy within 0.05 eV. The other four differed by 0.3 to 0.5 eV (20 to 35% of r²SCAN's mean gap), two each way, so a search can miss a lower form. In cells four times as large, relaxed again in r²SCAN at the lower cutoff and with no new search, 55 formation energies moved by 0.13 eV, and 39 levels by 0.12 (root mean squares; both about 9% of that gap). Those of charged added O, of two holes and of two trapped electrons moved by up to 0.5. One lone hole spread further there. At the same structures, 16 r²SCAN levels differed in VASP by 0.04 eV, and 47 formation energies by 0.08 (root mean squares; 3 and 6% of that gap). From each method's conduction edge, 27 two-electron levels of added O, and of N, F or Cl in an O's place, lay on average 0.60 eV higher in r²SCAN than in the RPA with G₀W₀'s edge, and 0.42 higher in HSE06 (20 and 14% of G₀W₀'s gap). DD-PBE0's and HISS's differed from the RPA's by 2 and 4% of it (root mean squares). No energy or level of this defect in an amorphous film was compared with a measurement, so those and their trends with composition are unchecked. We found no sound measured energy of a peroxide of In, Ga or Zn. In crystals, the enthalpies of making Li₂O₂, SrO₂ and BaO₂ from their metals' oxides and O₂ were compared with measured ones, at 298 K and with r²SCAN's harmonic modes. HSE06's were too high by 0.29 eV for each added O (a root mean square; 49% of their size), which misses our bar of 0.2 eV, DD-PBE0's by 49%, HISS's by 41% and r²SCAN's by 27%. HSE06's changes between metals were off by 17% of the measured changes, within our bar of 50%. In crystalline β-Ga₂O₃ a spin resonance is put down to a hole that traps itself on one O, though that is disputed. r²SCAN's search found none there, which is a miss. HSE06's direct relaxation was added after that, and so doesn't count, but traps one, with its level 0.14 eV (3% of the gap) over the valence edge. HSE06's gap of amorphous InGaZnO₄ is 21% under measured ones, and DD-PBE0's and HISS's are 8 to 9% over."], "members": [{"member": "cell 1, site 155", "note": "Its charges' forms lie 2.6 Å apart.", "r²SCAN": -1.85, "HSE06": -1.92, "DD-PBE0": -2.36, "HISS": -2.5, "HSE06, relaxed": -2.01}, {"member": "cell 2, site 155", "note": "Its charges' forms lie 5.9 Å apart.", "r²SCAN": -1.76, "HSE06": -1.76, "DD-PBE0": -2.18, "HISS": -2.19, "HSE06, relaxed": -1.82}, {"member": "cell 3, site 112", "r²SCAN": -1.71, "HSE06": -1.38, "DD-PBE0": -1.74, "HISS": -1.7, "HSE06, relaxed": -1.6}, {"member": "cell 4, site 160", "r²SCAN": -1.64, "HSE06": -1.7, "DD-PBE0": -2.16, "HISS": -2.28, "HSE06, relaxed": -1.71}, {"member": "cell 5, site 84", "r²SCAN": -1.43, "HSE06": -1.2, "DD-PBE0": -1.6, "HISS": -1.64, "HSE06, relaxed": -1.36}, {"member": "cell 6, site 129", "HSE06, relaxed": -1.81}, {"member": "cell 7, site 138", "note": "Its defect led to a lower form of the cell.", "HSE06, relaxed": -1.45}, {"member": "cell 8, site 82", "HSE06": -1.22, "DD-PBE0": -1.59, "HISS": -1.55, "HSE06, relaxed": -1.66}], "agreement": {"margin": 0.05, "all methods": {"on_each_member's_sign": {"agree": 6, "disagree": 0}, "on_each_pair's_order": {"agree": 9, "disagree": 4, "too_close_to_tell": 2}}, "HSE06 against HSE06, relaxed": {"on_each_member's_sign": {"agree": 6, "disagree": 0}, "on_each_pair's_order": {"agree": 12, "disagree": 1, "too_close_to_tell": 2}, "mean_difference": 0.163, "mean_absolute_difference_as_percent_of_the_mean_size": 9.6, "mean_absolute_difference_in_changes_between_members_as_percent_of_their_mean_size": 68.2}, "DD-PBE0 against HSE06, relaxed": {"on_each_member's_sign": {"agree": 6, "disagree": 0}, "on_each_pair's_order": {"agree": 11, "disagree": 1, "too_close_to_tell": 3}, "mean_difference": -0.245, "mean_absolute_difference_as_percent_of_the_mean_size": 15.8, "mean_absolute_difference_in_changes_between_members_as_percent_of_their_mean_size": 85.1}, "HISS against HSE06, relaxed": {"on_each_member's_sign": {"agree": 6, "disagree": 0}, "on_each_pair's_order": {"agree": 11, "disagree": 3, "too_close_to_tell": 1}, "mean_difference": -0.283, "mean_absolute_difference_as_percent_of_the_mean_size": 18.9, "mean_absolute_difference_in_changes_between_members_as_percent_of_their_mean_size": 117.7}, "r²SCAN against HSE06, relaxed": {"on_each_member's_sign": {"agree": 5, "disagree": 0}, "on_each_pair's_order": {"agree": 8, "disagree": 1, "too_close_to_tell": 1}, "mean_difference": 0.022, "mean_absolute_difference_as_percent_of_the_mean_size": 5.5, "mean_absolute_difference_in_changes_between_members_as_percent_of_their_mean_size": 44.7}}}, {"quantity": "the level (+1/0) from the conduction edge, in eV", "methods_and_checks": ["Plane-wave PAW DFT in our DFT code, in periodic amorphous cells of about 72 metal atoms that a learned potential quenched and r²SCAN relaxed. r²SCAN found the structures, and the hybrids are single points there. DD-PBE0 has 1/ε∞ of exact exchange, and HISS is a double range-separated hybrid. Each site is an O that was chosen for having the largest share of its cell's highest filled level in r²SCAN. \"HSE06, relaxed\" is no single point, but has each structure converged again in HSE06. At each charge DFT relaxed starting structures about the site. Where a first round of those gave a form of the wanted sort, with an even number of electrons, a learned potential proposed more. The lowest form of that sort was taken, which needn't be the lowest in the cell. Where hops were searched, it then settled, step by step, into any lower minimum that it reaches with its charge kept, either over less than 0.2 eV or, if that minimum is no hop away, by a way no higher than its lowest hop. The film wasn't annealed about it. No atom comes or goes, and charge 0 is the perfect film. At +2 two O are bonded, as a peroxide. The first starts lay within about 3.5 Å of the chosen O, and were followed wherever they relaxed to. At +1 one hole is trapped, within 4.2 Å of the chosen O, and may lie on other atoms. A single hole counts as trapped if two atoms have at least 0.45 of its spin in r²SCAN, by Hirshfeld's moments. r²SCAN tends to spread a hole, and to distort the film too little about it. It may find none where a hybrid would, and the hybrids' single points may bind one too weakly. That, or a missed form, would make the correlation energy U too low. So a hole was also relaxed in HSE06 directly, with the metals pushed back from one O near the defect, and the spin set there. It began from r²SCAN's lowest minimum, or from the form with no hole, and r²SCAN's starts may include its result. In \"HSE06, relaxed\", levels and comparisons between sites take the lower of the two forms, unless that hole went over 4.2 Å away. Where it's over 0.1 eV the lower, those comparisons leave out the other methods' values that involve this charge, as a film's means always do. They leave out those values in every method where HSE06's hole didn't stay at the defect, and r²SCAN's lies over 0.2 eV above one that spread or went elsewhere. A formation energy has the Fermi level at the same method's conduction edge and has Kumagai and Oba's correction for a charge's images. A level (q/q′) is the Fermi level at which those charges' lowest forms tie. Unless they say otherwise, levels are counted from the same method's conduction edge in the perfect cell, with its atoms at rest, so a positive one is in the band. The valence edge is that cell's highest filled level, and a level under it means that the holes would rather be in the band. Two charges' forms may lie at different places, and what is calculated from both then includes the energy of that move. A site that has no such form, as one that traps nothing, has no value. At 30 sites of ten such defects in three compositions, r²SCAN's search was repeated with up to twice the starts and other random shakes. Of their 55 forms, 51 kept their energy within 0.05 eV. The other four differed by 0.3 to 0.5 eV (20 to 35% of r²SCAN's mean gap), two each way, so a search can miss a lower form. In cells four times as large, relaxed again in r²SCAN at the lower cutoff and with no new search, 55 formation energies moved by 0.13 eV, and 39 levels by 0.12 (root mean squares; both about 9% of that gap). Those of charged added O, of two holes and of two trapped electrons moved by up to 0.5. One lone hole spread further there. At the same structures, 16 r²SCAN levels differed in VASP by 0.04 eV, and 47 formation energies by 0.08 (root mean squares; 3 and 6% of that gap). From each method's conduction edge, 27 two-electron levels of added O, and of N, F or Cl in an O's place, lay on average 0.60 eV higher in r²SCAN than in the RPA with G₀W₀'s edge, and 0.42 higher in HSE06 (20 and 14% of G₀W₀'s gap). DD-PBE0's and HISS's differed from the RPA's by 2 and 4% of it (root mean squares). No energy or level of this defect in an amorphous film was compared with a measurement, so those and their trends with composition are unchecked. We found no sound measured energy of a peroxide of In, Ga or Zn. In crystals, the enthalpies of making Li₂O₂, SrO₂ and BaO₂ from their metals' oxides and O₂ were compared with measured ones, at 298 K and with r²SCAN's harmonic modes. HSE06's were too high by 0.29 eV for each added O (a root mean square; 49% of their size), which misses our bar of 0.2 eV, DD-PBE0's by 49%, HISS's by 41% and r²SCAN's by 27%. HSE06's changes between metals were off by 17% of the measured changes, within our bar of 50%. In crystalline β-Ga₂O₃ a spin resonance is put down to a hole that traps itself on one O, though that is disputed. r²SCAN's search found none there, which is a miss. HSE06's direct relaxation was added after that, and so doesn't count, but traps one, with its level 0.14 eV (3% of the gap) over the valence edge. HSE06's gap of amorphous InGaZnO₄ is 21% under measured ones, and DD-PBE0's and HISS's are 8 to 9% over."], "members": [{"member": "cell 1, site 155", "r²SCAN": -1.49, "HSE06": -1.84, "DD-PBE0": -2.26, "HISS": -2.31, "HSE06, relaxed": -1.8}, {"member": "cell 2, site 155", "r²SCAN": -1.46, "HSE06": -1.9, "DD-PBE0": -2.35, "HISS": -2.43, "HSE06, relaxed": -1.88}, {"member": "cell 3, site 112", "r²SCAN": -1.4, "HSE06": -2.09, "DD-PBE0": -2.58, "HISS": -2.71, "HSE06, relaxed": -1.97}, {"member": "cell 4, site 160", "r²SCAN": -1.53, "HSE06": -1.88, "DD-PBE0": -2.31, "HISS": -2.3, "HSE06, relaxed": -1.88}, {"member": "cell 5, site 84", "r²SCAN": -1.62, "HSE06": -2.27, "DD-PBE0": -2.74, "HISS": -2.82, "HSE06, relaxed": -2.13}, {"member": "cell 6, site 129", "HSE06, relaxed": -2.25}, {"member": "cell 7, site 138", "note": "Its defect led to a lower form of the cell.", "HSE06, relaxed": -1.96}, {"member": "cell 8, site 82", "HSE06": -2.38, "DD-PBE0": -2.88, "HISS": -3.0, "HSE06, relaxed": -1.98}], "agreement": {"margin": 0.05, "all methods": {"on_each_member's_sign": {"agree": 6, "disagree": 0}, "on_each_pair's_order": {"agree": 7, "disagree": 5, "too_close_to_tell": 3}}, "HSE06 against HSE06, relaxed": {"on_each_member's_sign": {"agree": 6, "disagree": 0}, "on_each_pair's_order": {"agree": 11, "disagree": 1, "too_close_to_tell": 3}, "mean_difference": -0.12, "mean_absolute_difference_as_percent_of_the_mean_size": 6.2, "mean_absolute_difference_in_changes_between_members_as_percent_of_their_mean_size": 119.6}, "DD-PBE0 against HSE06, relaxed": {"on_each_member's_sign": {"agree": 6, "disagree": 0}, "on_each_pair's_order": {"agree": 11, "disagree": 1, "too_close_to_tell": 3}, "mean_difference": -0.58, "mean_absolute_difference_as_percent_of_the_mean_size": 29.9, "mean_absolute_difference_in_changes_between_members_as_percent_of_their_mean_size": 144.1}, "HISS against HSE06, relaxed": {"on_each_member's_sign": {"agree": 6, "disagree": 0}, "on_each_pair's_order": {"agree": 11, "disagree": 1, "too_close_to_tell": 3}, "mean_difference": -0.655, "mean_absolute_difference_as_percent_of_the_mean_size": 33.8, "mean_absolute_difference_in_changes_between_members_as_percent_of_their_mean_size": 187.7}, "r²SCAN against HSE06, relaxed": {"on_each_member's_sign": {"agree": 5, "disagree": 0}, "on_each_pair's_order": {"agree": 4, "disagree": 3, "too_close_to_tell": 3}, "mean_difference": 0.432, "mean_absolute_difference_as_percent_of_the_mean_size": 22.4, "mean_absolute_difference_in_changes_between_members_as_percent_of_their_mean_size": 90.7}}}, {"quantity": "the level (+2/0) over the valence edge, in eV", "methods_and_checks": ["Plane-wave PAW DFT in our DFT code, in periodic amorphous cells of about 72 metal atoms that a learned potential quenched and r²SCAN relaxed. r²SCAN found the structures, and the hybrids are single points there. DD-PBE0 has 1/ε∞ of exact exchange, and HISS is a double range-separated hybrid. Each site is an O that was chosen for having the largest share of its cell's highest filled level in r²SCAN. \"HSE06, relaxed\" is no single point, but has each structure converged again in HSE06. At each charge DFT relaxed starting structures about the site. Where a first round of those gave a form of the wanted sort, with an even number of electrons, a learned potential proposed more. The lowest form of that sort was taken, which needn't be the lowest in the cell. Where hops were searched, it then settled, step by step, into any lower minimum that it reaches with its charge kept, either over less than 0.2 eV or, if that minimum is no hop away, by a way no higher than its lowest hop. The film wasn't annealed about it. No atom comes or goes, and charge 0 is the perfect film. At +2 two O are bonded, as a peroxide. The first starts lay within about 3.5 Å of the chosen O, and were followed wherever they relaxed to. At +1 one hole is trapped, within 4.2 Å of the chosen O, and may lie on other atoms. A single hole counts as trapped if two atoms have at least 0.45 of its spin in r²SCAN, by Hirshfeld's moments. r²SCAN tends to spread a hole, and to distort the film too little about it. It may find none where a hybrid would, and the hybrids' single points may bind one too weakly. That, or a missed form, would make the correlation energy U too low. So a hole was also relaxed in HSE06 directly, with the metals pushed back from one O near the defect, and the spin set there. It began from r²SCAN's lowest minimum, or from the form with no hole, and r²SCAN's starts may include its result. In \"HSE06, relaxed\", levels and comparisons between sites take the lower of the two forms, unless that hole went over 4.2 Å away. Where it's over 0.1 eV the lower, those comparisons leave out the other methods' values that involve this charge, as a film's means always do. They leave out those values in every method where HSE06's hole didn't stay at the defect, and r²SCAN's lies over 0.2 eV above one that spread or went elsewhere. A formation energy has the Fermi level at the same method's conduction edge and has Kumagai and Oba's correction for a charge's images. A level (q/q′) is the Fermi level at which those charges' lowest forms tie. Unless they say otherwise, levels are counted from the same method's conduction edge in the perfect cell, with its atoms at rest, so a positive one is in the band. The valence edge is that cell's highest filled level, and a level under it means that the holes would rather be in the band. Two charges' forms may lie at different places, and what is calculated from both then includes the energy of that move. A site that has no such form, as one that traps nothing, has no value. At 30 sites of ten such defects in three compositions, r²SCAN's search was repeated with up to twice the starts and other random shakes. Of their 55 forms, 51 kept their energy within 0.05 eV. The other four differed by 0.3 to 0.5 eV (20 to 35% of r²SCAN's mean gap), two each way, so a search can miss a lower form. In cells four times as large, relaxed again in r²SCAN at the lower cutoff and with no new search, 55 formation energies moved by 0.13 eV, and 39 levels by 0.12 (root mean squares; both about 9% of that gap). Those of charged added O, of two holes and of two trapped electrons moved by up to 0.5. One lone hole spread further there. At the same structures, 16 r²SCAN levels differed in VASP by 0.04 eV, and 47 formation energies by 0.08 (root mean squares; 3 and 6% of that gap). From each method's conduction edge, 27 two-electron levels of added O, and of N, F or Cl in an O's place, lay on average 0.60 eV higher in r²SCAN than in the RPA with G₀W₀'s edge, and 0.42 higher in HSE06 (20 and 14% of G₀W₀'s gap). DD-PBE0's and HISS's differed from the RPA's by 2 and 4% of it (root mean squares). No energy or level of this defect in an amorphous film was compared with a measurement, so those and their trends with composition are unchecked. We found no sound measured energy of a peroxide of In, Ga or Zn. In crystals, the enthalpies of making Li₂O₂, SrO₂ and BaO₂ from their metals' oxides and O₂ were compared with measured ones, at 298 K and with r²SCAN's harmonic modes. HSE06's were too high by 0.29 eV for each added O (a root mean square; 49% of their size), which misses our bar of 0.2 eV, DD-PBE0's by 49%, HISS's by 41% and r²SCAN's by 27%. HSE06's changes between metals were off by 17% of the measured changes, within our bar of 50%. In crystalline β-Ga₂O₃ a spin resonance is put down to a hole that traps itself on one O, though that is disputed. r²SCAN's search found none there, which is a miss. HSE06's direct relaxation was added after that, and so doesn't count, but traps one, with its level 0.14 eV (3% of the gap) over the valence edge. HSE06's gap of amorphous InGaZnO₄ is 21% under measured ones, and DD-PBE0's and HISS's are 8 to 9% over."], "members": [{"member": "cell 1, site 155", "r²SCAN": -0.31, "HSE06": 0.63, "DD-PBE0": 1.19, "HISS": 1.01, "HSE06, relaxed": 0.66}, {"member": "cell 2, site 155", "r²SCAN": -0.26, "HSE06": 0.64, "DD-PBE0": 1.19, "HISS": 1.06, "HSE06, relaxed": 0.66}, {"member": "cell 3, site 112", "r²SCAN": -0.27, "HSE06": 0.66, "DD-PBE0": 1.22, "HISS": 1.12, "HSE06, relaxed": 0.67}, {"member": "cell 4, site 160", "r²SCAN": -0.26, "HSE06": 0.68, "DD-PBE0": 1.23, "HISS": 1.08, "HSE06, relaxed": 0.76}, {"member": "cell 5, site 84", "r²SCAN": -0.1, "HSE06": 0.82, "DD-PBE0": 1.37, "HISS": 1.24, "HSE06, relaxed": 0.85}, {"member": "cell 6, site 129", "r²SCAN": -0.41, "HSE06": 0.49, "DD-PBE0": 1.05, "HISS": 0.95, "HSE06, relaxed": 0.52}, {"member": "cell 7, site 138", "note": "Its defect led to a lower form of the cell.", "r²SCAN": 0.02, "HSE06": 0.93, "DD-PBE0": 1.5, "HISS": 1.43, "HSE06, relaxed": 0.95}, {"member": "cell 8, site 82", "r²SCAN": -0.25, "HSE06": 0.63, "DD-PBE0": 1.18, "HISS": 1.07, "HSE06, relaxed": 0.64}], "agreement": {"margin": 0.05, "all methods": {"on_each_member's_sign": {"agree": 0, "disagree": 7, "too_close_to_tell": 1}, "on_each_pair's_order": {"agree": 18, "disagree": 0, "too_close_to_tell": 10}}, "HSE06 against r²SCAN": {"on_each_member's_sign": {"agree": 0, "disagree": 7, "too_close_to_tell": 1}, "on_each_pair's_order": {"agree": 18, "disagree": 0, "too_close_to_tell": 10}, "mean_difference": 0.915, "mean_absolute_difference_as_percent_of_the_mean_size": 389.4, "mean_absolute_difference_in_changes_between_members_as_percent_of_their_mean_size": 17.5}, "DD-PBE0 against r²SCAN": {"on_each_member's_sign": {"agree": 0, "disagree": 7, "too_close_to_tell": 1}, "on_each_pair's_order": {"agree": 18, "disagree": 0, "too_close_to_tell": 10}, "mean_difference": 1.47, "mean_absolute_difference_as_percent_of_the_mean_size": 626.1, "mean_absolute_difference_in_changes_between_members_as_percent_of_their_mean_size": 19.2}, "HISS against r²SCAN": {"on_each_member's_sign": {"agree": 0, "disagree": 7, "too_close_to_tell": 1}, "on_each_pair's_order": {"agree": 19, "disagree": 0, "too_close_to_tell": 9}, "mean_difference": 1.35, "mean_absolute_difference_as_percent_of_the_mean_size": 574.5, "mean_absolute_difference_in_changes_between_members_as_percent_of_their_mean_size": 26.7}, "HSE06, relaxed against r²SCAN": {"on_each_member's_sign": {"agree": 0, "disagree": 7, "too_close_to_tell": 1}, "on_each_pair's_order": {"agree": 18, "disagree": 0, "too_close_to_tell": 10}, "mean_difference": 0.944, "mean_absolute_difference_as_percent_of_the_mean_size": 401.6, "mean_absolute_difference_in_changes_between_members_as_percent_of_their_mean_size": 29.9}}}, {"quantity": "the level (+2/+1) over the valence edge, in eV", "methods_and_checks": ["Plane-wave PAW DFT in our DFT code, in periodic amorphous cells of about 72 metal atoms that a learned potential quenched and r²SCAN relaxed. r²SCAN found the structures, and the hybrids are single points there. DD-PBE0 has 1/ε∞ of exact exchange, and HISS is a double range-separated hybrid. Each site is an O that was chosen for having the largest share of its cell's highest filled level in r²SCAN. \"HSE06, relaxed\" is no single point, but has each structure converged again in HSE06. At each charge DFT relaxed starting structures about the site. Where a first round of those gave a form of the wanted sort, with an even number of electrons, a learned potential proposed more. The lowest form of that sort was taken, which needn't be the lowest in the cell. Where hops were searched, it then settled, step by step, into any lower minimum that it reaches with its charge kept, either over less than 0.2 eV or, if that minimum is no hop away, by a way no higher than its lowest hop. The film wasn't annealed about it. No atom comes or goes, and charge 0 is the perfect film. At +2 two O are bonded, as a peroxide. The first starts lay within about 3.5 Å of the chosen O, and were followed wherever they relaxed to. At +1 one hole is trapped, within 4.2 Å of the chosen O, and may lie on other atoms. A single hole counts as trapped if two atoms have at least 0.45 of its spin in r²SCAN, by Hirshfeld's moments. r²SCAN tends to spread a hole, and to distort the film too little about it. It may find none where a hybrid would, and the hybrids' single points may bind one too weakly. That, or a missed form, would make the correlation energy U too low. So a hole was also relaxed in HSE06 directly, with the metals pushed back from one O near the defect, and the spin set there. It began from r²SCAN's lowest minimum, or from the form with no hole, and r²SCAN's starts may include its result. In \"HSE06, relaxed\", levels and comparisons between sites take the lower of the two forms, unless that hole went over 4.2 Å away. Where it's over 0.1 eV the lower, those comparisons leave out the other methods' values that involve this charge, as a film's means always do. They leave out those values in every method where HSE06's hole didn't stay at the defect, and r²SCAN's lies over 0.2 eV above one that spread or went elsewhere. A formation energy has the Fermi level at the same method's conduction edge and has Kumagai and Oba's correction for a charge's images. A level (q/q′) is the Fermi level at which those charges' lowest forms tie. Unless they say otherwise, levels are counted from the same method's conduction edge in the perfect cell, with its atoms at rest, so a positive one is in the band. The valence edge is that cell's highest filled level, and a level under it means that the holes would rather be in the band. Two charges' forms may lie at different places, and what is calculated from both then includes the energy of that move. A site that has no such form, as one that traps nothing, has no value. At 30 sites of ten such defects in three compositions, r²SCAN's search was repeated with up to twice the starts and other random shakes. Of their 55 forms, 51 kept their energy within 0.05 eV. The other four differed by 0.3 to 0.5 eV (20 to 35% of r²SCAN's mean gap), two each way, so a search can miss a lower form. In cells four times as large, relaxed again in r²SCAN at the lower cutoff and with no new search, 55 formation energies moved by 0.13 eV, and 39 levels by 0.12 (root mean squares; both about 9% of that gap). Those of charged added O, of two holes and of two trapped electrons moved by up to 0.5. One lone hole spread further there. At the same structures, 16 r²SCAN levels differed in VASP by 0.04 eV, and 47 formation energies by 0.08 (root mean squares; 3 and 6% of that gap). From each method's conduction edge, 27 two-electron levels of added O, and of N, F or Cl in an O's place, lay on average 0.60 eV higher in r²SCAN than in the RPA with G₀W₀'s edge, and 0.42 higher in HSE06 (20 and 14% of G₀W₀'s gap). DD-PBE0's and HISS's differed from the RPA's by 2 and 4% of it (root mean squares). No energy or level of this defect in an amorphous film was compared with a measurement, so those and their trends with composition are unchecked. We found no sound measured energy of a peroxide of In, Ga or Zn. In crystals, the enthalpies of making Li₂O₂, SrO₂ and BaO₂ from their metals' oxides and O₂ were compared with measured ones, at 298 K and with r²SCAN's harmonic modes. HSE06's were too high by 0.29 eV for each added O (a root mean square; 49% of their size), which misses our bar of 0.2 eV, DD-PBE0's by 49%, HISS's by 41% and r²SCAN's by 27%. HSE06's changes between metals were off by 17% of the measured changes, within our bar of 50%. In crystalline β-Ga₂O₃ a spin resonance is put down to a hole that traps itself on one O, though that is disputed. r²SCAN's search found none there, which is a miss. HSE06's direct relaxation was added after that, and so doesn't count, but traps one, with its level 0.14 eV (3% of the gap) over the valence edge. HSE06's gap of amorphous InGaZnO₄ is 21% under measured ones, and DD-PBE0's and HISS's are 8 to 9% over."], "members": [{"member": "cell 1, site 155", "note": "Its charges' forms lie 2.6 Å apart.", "r²SCAN": -0.49, "HSE06": 0.59, "DD-PBE0": 1.14, "HISS": 0.92, "HSE06, relaxed": 0.55}, {"member": "cell 2, site 155", "note": "Its charges' forms lie 5.9 Å apart.", "r²SCAN": -0.41, "HSE06": 0.71, "DD-PBE0": 1.27, "HISS": 1.18, "HSE06, relaxed": 0.68}, {"member": "cell 3, site 112", "r²SCAN": -0.43, "HSE06": 1.02, "DD-PBE0": 1.64, "HISS": 1.63, "HSE06, relaxed": 0.86}, {"member": "cell 4, site 160", "r²SCAN": -0.31, "HSE06": 0.77, "DD-PBE0": 1.31, "HISS": 1.09, "HSE06, relaxed": 0.85}, {"member": "cell 5, site 84", "r²SCAN": 0.0, "HSE06": 1.36, "DD-PBE0": 1.94, "HISS": 1.83, "HSE06, relaxed": 1.23}, {"member": "cell 6, site 129", "HSE06, relaxed": 0.75}, {"member": "cell 7, site 138", "note": "Its defect led to a lower form of the cell.", "HSE06, relaxed": 1.2}, {"member": "cell 8, site 82", "HSE06": 1.21, "DD-PBE0": 1.83, "HISS": 1.79, "HSE06, relaxed": 0.8}], "agreement": {"margin": 0.05, "all methods": {"on_each_member's_sign": {"agree": 1, "disagree": 4, "too_close_to_tell": 1}, "on_each_pair's_order": {"agree": 9, "disagree": 3, "too_close_to_tell": 3}}, "HSE06 against HSE06, relaxed": {"on_each_member's_sign": {"agree": 6, "disagree": 0}, "on_each_pair's_order": {"agree": 12, "disagree": 1, "too_close_to_tell": 2}, "mean_difference": 0.115, "mean_absolute_difference_as_percent_of_the_mean_size": 17.1, "mean_absolute_difference_in_changes_between_members_as_percent_of_their_mean_size": 73.4}, "DD-PBE0 against HSE06, relaxed": {"on_each_member's_sign": {"agree": 6, "disagree": 0}, "on_each_pair's_order": {"agree": 11, "disagree": 1, "too_close_to_tell": 3}, "mean_difference": 0.693, "mean_absolute_difference_as_percent_of_the_mean_size": 83.7, "mean_absolute_difference_in_changes_between_members_as_percent_of_their_mean_size": 88.7}, "HISS against HSE06, relaxed": {"on_each_member's_sign": {"agree": 6, "disagree": 0}, "on_each_pair's_order": {"agree": 10, "disagree": 2, "too_close_to_tell": 3}, "mean_difference": 0.578, "mean_absolute_difference_as_percent_of_the_mean_size": 69.8, "mean_absolute_difference_in_changes_between_members_as_percent_of_their_mean_size": 126.6}, "r²SCAN against HSE06, relaxed": {"on_each_member's_sign": {"agree": 0, "disagree": 4, "too_close_to_tell": 1}, "on_each_pair's_order": {"agree": 8, "disagree": 0, "too_close_to_tell": 2}, "mean_difference": -1.16, "mean_absolute_difference_as_percent_of_the_mean_size": 139.3, "mean_absolute_difference_in_changes_between_members_as_percent_of_their_mean_size": 41.6}}}, {"quantity": "the level (+1/0) over the valence edge, in eV", "methods_and_checks": ["Plane-wave PAW DFT in our DFT code, in periodic amorphous cells of about 72 metal atoms that a learned potential quenched and r²SCAN relaxed. r²SCAN found the structures, and the hybrids are single points there. DD-PBE0 has 1/ε∞ of exact exchange, and HISS is a double range-separated hybrid. Each site is an O that was chosen for having the largest share of its cell's highest filled level in r²SCAN. \"HSE06, relaxed\" is no single point, but has each structure converged again in HSE06. At each charge DFT relaxed starting structures about the site. Where a first round of those gave a form of the wanted sort, with an even number of electrons, a learned potential proposed more. The lowest form of that sort was taken, which needn't be the lowest in the cell. Where hops were searched, it then settled, step by step, into any lower minimum that it reaches with its charge kept, either over less than 0.2 eV or, if that minimum is no hop away, by a way no higher than its lowest hop. The film wasn't annealed about it. No atom comes or goes, and charge 0 is the perfect film. At +2 two O are bonded, as a peroxide. The first starts lay within about 3.5 Å of the chosen O, and were followed wherever they relaxed to. At +1 one hole is trapped, within 4.2 Å of the chosen O, and may lie on other atoms. A single hole counts as trapped if two atoms have at least 0.45 of its spin in r²SCAN, by Hirshfeld's moments. r²SCAN tends to spread a hole, and to distort the film too little about it. It may find none where a hybrid would, and the hybrids' single points may bind one too weakly. That, or a missed form, would make the correlation energy U too low. So a hole was also relaxed in HSE06 directly, with the metals pushed back from one O near the defect, and the spin set there. It began from r²SCAN's lowest minimum, or from the form with no hole, and r²SCAN's starts may include its result. In \"HSE06, relaxed\", levels and comparisons between sites take the lower of the two forms, unless that hole went over 4.2 Å away. Where it's over 0.1 eV the lower, those comparisons leave out the other methods' values that involve this charge, as a film's means always do. They leave out those values in every method where HSE06's hole didn't stay at the defect, and r²SCAN's lies over 0.2 eV above one that spread or went elsewhere. A formation energy has the Fermi level at the same method's conduction edge and has Kumagai and Oba's correction for a charge's images. A level (q/q′) is the Fermi level at which those charges' lowest forms tie. Unless they say otherwise, levels are counted from the same method's conduction edge in the perfect cell, with its atoms at rest, so a positive one is in the band. The valence edge is that cell's highest filled level, and a level under it means that the holes would rather be in the band. Two charges' forms may lie at different places, and what is calculated from both then includes the energy of that move. A site that has no such form, as one that traps nothing, has no value. At 30 sites of ten such defects in three compositions, r²SCAN's search was repeated with up to twice the starts and other random shakes. Of their 55 forms, 51 kept their energy within 0.05 eV. The other four differed by 0.3 to 0.5 eV (20 to 35% of r²SCAN's mean gap), two each way, so a search can miss a lower form. In cells four times as large, relaxed again in r²SCAN at the lower cutoff and with no new search, 55 formation energies moved by 0.13 eV, and 39 levels by 0.12 (root mean squares; both about 9% of that gap). Those of charged added O, of two holes and of two trapped electrons moved by up to 0.5. One lone hole spread further there. At the same structures, 16 r²SCAN levels differed in VASP by 0.04 eV, and 47 formation energies by 0.08 (root mean squares; 3 and 6% of that gap). From each method's conduction edge, 27 two-electron levels of added O, and of N, F or Cl in an O's place, lay on average 0.60 eV higher in r²SCAN than in the RPA with G₀W₀'s edge, and 0.42 higher in HSE06 (20 and 14% of G₀W₀'s gap). DD-PBE0's and HISS's differed from the RPA's by 2 and 4% of it (root mean squares). No energy or level of this defect in an amorphous film was compared with a measurement, so those and their trends with composition are unchecked. We found no sound measured energy of a peroxide of In, Ga or Zn. In crystals, the enthalpies of making Li₂O₂, SrO₂ and BaO₂ from their metals' oxides and O₂ were compared with measured ones, at 298 K and with r²SCAN's harmonic modes. HSE06's were too high by 0.29 eV for each added O (a root mean square; 49% of their size), which misses our bar of 0.2 eV, DD-PBE0's by 49%, HISS's by 41% and r²SCAN's by 27%. HSE06's changes between metals were off by 17% of the measured changes, within our bar of 50%. In crystalline β-Ga₂O₃ a spin resonance is put down to a hole that traps itself on one O, though that is disputed. r²SCAN's search found none there, which is a miss. HSE06's direct relaxation was added after that, and so doesn't count, but traps one, with its level 0.14 eV (3% of the gap) over the valence edge. HSE06's gap of amorphous InGaZnO₄ is 21% under measured ones, and DD-PBE0's and HISS's are 8 to 9% over."], "members": [{"member": "cell 1, site 155", "r²SCAN": -0.13, "HSE06": 0.67, "DD-PBE0": 1.24, "HISS": 1.11, "HSE06, relaxed": 0.76}, {"member": "cell 2, site 155", "r²SCAN": -0.11, "HSE06": 0.57, "DD-PBE0": 1.1, "HISS": 0.94, "HSE06, relaxed": 0.63}, {"member": "cell 3, site 112", "r²SCAN": -0.11, "HSE06": 0.3, "DD-PBE0": 0.8, "HISS": 0.62, "HSE06, relaxed": 0.49}, {"member": "cell 4, site 160", "r²SCAN": -0.21, "HSE06": 0.6, "DD-PBE0": 1.16, "HISS": 1.07, "HSE06, relaxed": 0.68}, {"member": "cell 5, site 84", "r²SCAN": -0.19, "HSE06": 0.29, "DD-PBE0": 0.8, "HISS": 0.65, "HSE06, relaxed": 0.47}, {"member": "cell 6, site 129", "HSE06, relaxed": 0.3}, {"member": "cell 7, site 138", "note": "Its defect led to a lower form of the cell.", "HSE06, relaxed": 0.69}, {"member": "cell 8, site 82", "HSE06": 0.05, "DD-PBE0": 0.54, "HISS": 0.34, "HSE06, relaxed": 0.48}], "agreement": {"margin": 0.05, "all methods": {"on_each_member's_sign": {"agree": 0, "disagree": 5, "too_close_to_tell": 1}, "on_each_pair's_order": {"agree": 5, "disagree": 2, "too_close_to_tell": 8}}, "HSE06 against HSE06, relaxed": {"on_each_member's_sign": {"agree": 5, "disagree": 0, "too_close_to_tell": 1}, "on_each_pair's_order": {"agree": 11, "disagree": 0, "too_close_to_tell": 4}, "mean_difference": -0.172, "mean_absolute_difference_as_percent_of_the_mean_size": 29.3, "mean_absolute_difference_in_changes_between_members_as_percent_of_their_mean_size": 103.7}, "DD-PBE0 against HSE06, relaxed": {"on_each_member's_sign": {"agree": 6, "disagree": 0}, "on_each_pair's_order": {"agree": 11, "disagree": 0, "too_close_to_tell": 4}, "mean_difference": 0.355, "mean_absolute_difference_as_percent_of_the_mean_size": 60.7, "mean_absolute_difference_in_changes_between_members_as_percent_of_their_mean_size": 125.6}, "HISS against HSE06, relaxed": {"on_each_member's_sign": {"agree": 6, "disagree": 0}, "on_each_pair's_order": {"agree": 10, "disagree": 0, "too_close_to_tell": 5}, "mean_difference": 0.203, "mean_absolute_difference_as_percent_of_the_mean_size": 42.7, "mean_absolute_difference_in_changes_between_members_as_percent_of_their_mean_size": 157.1}, "r²SCAN against HSE06, relaxed": {"on_each_member's_sign": {"agree": 0, "disagree": 5}, "on_each_pair's_order": {"agree": 3, "disagree": 1, "too_close_to_tell": 6}, "mean_difference": -0.756, "mean_absolute_difference_as_percent_of_the_mean_size": 124.8, "mean_absolute_difference_in_changes_between_members_as_percent_of_their_mean_size": 105.2}}}, {"quantity": "the correlation energy U, which is the second electron's level less the first's, in eV", "methods_and_checks": ["Plane-wave PAW DFT in our DFT code, in periodic amorphous cells of about 72 metal atoms that a learned potential quenched and r²SCAN relaxed. r²SCAN found the structures, and the hybrids are single points there. DD-PBE0 has 1/ε∞ of exact exchange, and HISS is a double range-separated hybrid. Each site is an O that was chosen for having the largest share of its cell's highest filled level in r²SCAN. \"HSE06, relaxed\" is no single point, but has each structure converged again in HSE06. At each charge DFT relaxed starting structures about the site. Where a first round of those gave a form of the wanted sort, with an even number of electrons, a learned potential proposed more. The lowest form of that sort was taken, which needn't be the lowest in the cell. Where hops were searched, it then settled, step by step, into any lower minimum that it reaches with its charge kept, either over less than 0.2 eV or, if that minimum is no hop away, by a way no higher than its lowest hop. The film wasn't annealed about it. No atom comes or goes, and charge 0 is the perfect film. At +2 two O are bonded, as a peroxide. The first starts lay within about 3.5 Å of the chosen O, and were followed wherever they relaxed to. At +1 one hole is trapped, within 4.2 Å of the chosen O, and may lie on other atoms. A single hole counts as trapped if two atoms have at least 0.45 of its spin in r²SCAN, by Hirshfeld's moments. r²SCAN tends to spread a hole, and to distort the film too little about it. It may find none where a hybrid would, and the hybrids' single points may bind one too weakly. That, or a missed form, would make the correlation energy U too low. So a hole was also relaxed in HSE06 directly, with the metals pushed back from one O near the defect, and the spin set there. It began from r²SCAN's lowest minimum, or from the form with no hole, and r²SCAN's starts may include its result. In \"HSE06, relaxed\", levels and comparisons between sites take the lower of the two forms, unless that hole went over 4.2 Å away. Where it's over 0.1 eV the lower, those comparisons leave out the other methods' values that involve this charge, as a film's means always do. They leave out those values in every method where HSE06's hole didn't stay at the defect, and r²SCAN's lies over 0.2 eV above one that spread or went elsewhere. A formation energy has the Fermi level at the same method's conduction edge and has Kumagai and Oba's correction for a charge's images. A level (q/q′) is the Fermi level at which those charges' lowest forms tie. Unless they say otherwise, levels are counted from the same method's conduction edge in the perfect cell, with its atoms at rest, so a positive one is in the band. The valence edge is that cell's highest filled level, and a level under it means that the holes would rather be in the band. Two charges' forms may lie at different places, and what is calculated from both then includes the energy of that move. A site that has no such form, as one that traps nothing, has no value. At 30 sites of ten such defects in three compositions, r²SCAN's search was repeated with up to twice the starts and other random shakes. Of their 55 forms, 51 kept their energy within 0.05 eV. The other four differed by 0.3 to 0.5 eV (20 to 35% of r²SCAN's mean gap), two each way, so a search can miss a lower form. In cells four times as large, relaxed again in r²SCAN at the lower cutoff and with no new search, 55 formation energies moved by 0.13 eV, and 39 levels by 0.12 (root mean squares; both about 9% of that gap). Those of charged added O, of two holes and of two trapped electrons moved by up to 0.5. One lone hole spread further there. At the same structures, 16 r²SCAN levels differed in VASP by 0.04 eV, and 47 formation energies by 0.08 (root mean squares; 3 and 6% of that gap). From each method's conduction edge, 27 two-electron levels of added O, and of N, F or Cl in an O's place, lay on average 0.60 eV higher in r²SCAN than in the RPA with G₀W₀'s edge, and 0.42 higher in HSE06 (20 and 14% of G₀W₀'s gap). DD-PBE0's and HISS's differed from the RPA's by 2 and 4% of it (root mean squares). No energy or level of this defect in an amorphous film was compared with a measurement, so those and their trends with composition are unchecked. We found no sound measured energy of a peroxide of In, Ga or Zn. In crystals, the enthalpies of making Li₂O₂, SrO₂ and BaO₂ from their metals' oxides and O₂ were compared with measured ones, at 298 K and with r²SCAN's harmonic modes. HSE06's were too high by 0.29 eV for each added O (a root mean square; 49% of their size), which misses our bar of 0.2 eV, DD-PBE0's by 49%, HISS's by 41% and r²SCAN's by 27%. HSE06's changes between metals were off by 17% of the measured changes, within our bar of 50%. In crystalline β-Ga₂O₃ a spin resonance is put down to a hole that traps itself on one O, though that is disputed. r²SCAN's search found none there, which is a miss. HSE06's direct relaxation was added after that, and so doesn't count, but traps one, with its level 0.14 eV (3% of the gap) over the valence edge. HSE06's gap of amorphous InGaZnO₄ is 21% under measured ones, and DD-PBE0's and HISS's are 8 to 9% over."], "members": [{"member": "cell 1, site 155", "note": "Its charges' forms lie 2.6 Å apart.", "r²SCAN": 0.36, "HSE06": 0.08, "DD-PBE0": 0.1, "HISS": 0.19, "HSE06, relaxed": 0.21}, {"member": "cell 2, site 155", "note": "Its charges' forms lie 5.9 Å apart.", "r²SCAN": 0.3, "HSE06": -0.14, "DD-PBE0": -0.16, "HISS": -0.24, "HSE06, relaxed": -0.05}, {"member": "cell 3, site 112", "r²SCAN": 0.32, "HSE06": -0.71, "DD-PBE0": -0.84, "HISS": -1.01, "HSE06, relaxed": -0.37}, {"member": "cell 4, site 160", "r²SCAN": 0.11, "HSE06": -0.18, "DD-PBE0": -0.15, "HISS": -0.02, "HSE06, relaxed": -0.17}, {"member": "cell 5, site 84", "r²SCAN": -0.19, "HSE06": -1.08, "DD-PBE0": -1.14, "HISS": -1.18, "HSE06, relaxed": -0.77}, {"member": "cell 6, site 129", "HSE06, relaxed": -0.45}, {"member": "cell 7, site 138", "note": "Its defect led to a lower form of the cell.", "HSE06, relaxed": -0.51}, {"member": "cell 8, site 82", "HSE06": -1.16, "DD-PBE0": -1.29, "HISS": -1.45, "HSE06, relaxed": -0.32}], "agreement": {"margin": 0.05, "all methods": {"on_each_member's_sign": {"agree": 3, "disagree": 3}, "on_each_pair's_order": {"agree": 9, "disagree": 3, "too_close_to_tell": 3}}, "HSE06 against HSE06, relaxed": {"on_each_member's_sign": {"agree": 5, "disagree": 0, "too_close_to_tell": 1}, "on_each_pair's_order": {"agree": 12, "disagree": 1, "too_close_to_tell": 2}, "mean_difference": -0.287, "mean_absolute_difference_as_percent_of_the_mean_size": 91.0, "mean_absolute_difference_in_changes_between_members_as_percent_of_their_mean_size": 84.5}, "DD-PBE0 against HSE06, relaxed": {"on_each_member's_sign": {"agree": 5, "disagree": 0, "too_close_to_tell": 1}, "on_each_pair's_order": {"agree": 12, "disagree": 1, "too_close_to_tell": 2}, "mean_difference": -0.335, "mean_absolute_difference_as_percent_of_the_mean_size": 108.5, "mean_absolute_difference_in_changes_between_members_as_percent_of_their_mean_size": 104.7}, "HISS against HSE06, relaxed": {"on_each_member's_sign": {"agree": 4, "disagree": 0, "too_close_to_tell": 2}, "on_each_pair's_order": {"agree": 12, "disagree": 2, "too_close_to_tell": 1}, "mean_difference": -0.373, "mean_absolute_difference_as_percent_of_the_mean_size": 134.4, "mean_absolute_difference_in_changes_between_members_as_percent_of_their_mean_size": 141.1}, "r²SCAN against HSE06, relaxed": {"on_each_member's_sign": {"agree": 2, "disagree": 2, "too_close_to_tell": 1}, "on_each_pair's_order": {"agree": 7, "disagree": 1, "too_close_to_tell": 2}, "mean_difference": 0.41, "mean_absolute_difference_as_percent_of_the_mean_size": 130.6, "mean_absolute_difference_in_changes_between_members_as_percent_of_their_mean_size": 60.5}}}, {"quantity": "the formation energy at charge +2, in eV", "methods_and_checks": ["Plane-wave PAW DFT in our DFT code, in periodic amorphous cells of about 72 metal atoms that a learned potential quenched and r²SCAN relaxed. r²SCAN found the structures, and the hybrids are single points there. DD-PBE0 has 1/ε∞ of exact exchange, and HISS is a double range-separated hybrid. Each site is an O that was chosen for having the largest share of its cell's highest filled level in r²SCAN. \"HSE06, relaxed\" is no single point, but has each structure converged again in HSE06. At each charge DFT relaxed starting structures about the site. Where a first round of those gave a form of the wanted sort, with an even number of electrons, a learned potential proposed more. The lowest form of that sort was taken, which needn't be the lowest in the cell. Where hops were searched, it then settled, step by step, into any lower minimum that it reaches with its charge kept, either over less than 0.2 eV or, if that minimum is no hop away, by a way no higher than its lowest hop. The film wasn't annealed about it. No atom comes or goes, and charge 0 is the perfect film. At +2 two O are bonded, as a peroxide. The first starts lay within about 3.5 Å of the chosen O, and were followed wherever they relaxed to. At +1 one hole is trapped, within 4.2 Å of the chosen O, and may lie on other atoms. A single hole counts as trapped if two atoms have at least 0.45 of its spin in r²SCAN, by Hirshfeld's moments. r²SCAN tends to spread a hole, and to distort the film too little about it. It may find none where a hybrid would, and the hybrids' single points may bind one too weakly. That, or a missed form, would make the correlation energy U too low. So a hole was also relaxed in HSE06 directly, with the metals pushed back from one O near the defect, and the spin set there. It began from r²SCAN's lowest minimum, or from the form with no hole, and r²SCAN's starts may include its result. In \"HSE06, relaxed\", levels and comparisons between sites take the lower of the two forms, unless that hole went over 4.2 Å away. Where it's over 0.1 eV the lower, those comparisons leave out the other methods' values that involve this charge, as a film's means always do. They leave out those values in every method where HSE06's hole didn't stay at the defect, and r²SCAN's lies over 0.2 eV above one that spread or went elsewhere. A formation energy has the Fermi level at the same method's conduction edge and has Kumagai and Oba's correction for a charge's images. A level (q/q′) is the Fermi level at which those charges' lowest forms tie. Unless they say otherwise, levels are counted from the same method's conduction edge in the perfect cell, with its atoms at rest, so a positive one is in the band. The valence edge is that cell's highest filled level, and a level under it means that the holes would rather be in the band. Two charges' forms may lie at different places, and what is calculated from both then includes the energy of that move. A site that has no such form, as one that traps nothing, has no value. At 30 sites of ten such defects in three compositions, r²SCAN's search was repeated with up to twice the starts and other random shakes. Of their 55 forms, 51 kept their energy within 0.05 eV. The other four differed by 0.3 to 0.5 eV (20 to 35% of r²SCAN's mean gap), two each way, so a search can miss a lower form. In cells four times as large, relaxed again in r²SCAN at the lower cutoff and with no new search, 55 formation energies moved by 0.13 eV, and 39 levels by 0.12 (root mean squares; both about 9% of that gap). Those of charged added O, of two holes and of two trapped electrons moved by up to 0.5. One lone hole spread further there. At the same structures, 16 r²SCAN levels differed in VASP by 0.04 eV, and 47 formation energies by 0.08 (root mean squares; 3 and 6% of that gap). From each method's conduction edge, 27 two-electron levels of added O, and of N, F or Cl in an O's place, lay on average 0.60 eV higher in r²SCAN than in the RPA with G₀W₀'s edge, and 0.42 higher in HSE06 (20 and 14% of G₀W₀'s gap). DD-PBE0's and HISS's differed from the RPA's by 2 and 4% of it (root mean squares). No energy or level of this defect in an amorphous film was compared with a measurement, so those and their trends with composition are unchecked. We found no sound measured energy of a peroxide of In, Ga or Zn. In crystals, the enthalpies of making Li₂O₂, SrO₂ and BaO₂ from their metals' oxides and O₂ were compared with measured ones, at 298 K and with r²SCAN's harmonic modes. HSE06's were too high by 0.29 eV for each added O (a root mean square; 49% of their size), which misses our bar of 0.2 eV, DD-PBE0's by 49%, HISS's by 41% and r²SCAN's by 27%. HSE06's changes between metals were off by 17% of the measured changes, within our bar of 50%. In crystalline β-Ga₂O₃ a spin resonance is put down to a hole that traps itself on one O, though that is disputed. r²SCAN's search found none there, which is a miss. HSE06's direct relaxation was added after that, and so doesn't count, but traps one, with its level 0.14 eV (3% of the gap) over the valence edge. HSE06's gap of amorphous InGaZnO₄ is 21% under measured ones, and DD-PBE0's and HISS's are 8 to 9% over."], "members": [{"member": "cell 1, site 155", "r²SCAN": 3.33, "HSE06": 3.75, "DD-PBE0": 4.63, "HISS": 4.82, "HSE06, relaxed": 3.81}, {"member": "cell 2, site 155", "r²SCAN": 3.22, "HSE06": 3.66, "DD-PBE0": 4.53, "HISS": 4.62, "HSE06, relaxed": 3.7}, {"member": "cell 3, site 112", "r²SCAN": 3.11, "HSE06": 3.48, "DD-PBE0": 4.32, "HISS": 4.41, "HSE06, relaxed": 3.57}, {"member": "cell 4, site 160", "r²SCAN": 3.17, "HSE06": 3.59, "DD-PBE0": 4.47, "HISS": 4.58, "HSE06, relaxed": 3.59}, {"member": "cell 5, site 84", "r²SCAN": 3.05, "HSE06": 3.47, "DD-PBE0": 4.35, "HISS": 4.45, "HSE06, relaxed": 3.5}, {"member": "cell 6, site 129", "r²SCAN": 3.56, "HSE06": 4.04, "DD-PBE0": 4.9, "HISS": 4.96, "HSE06, relaxed": 4.06}, {"member": "cell 7, site 138", "note": "Its defect led to a lower form of the cell.", "r²SCAN": 2.86, "HSE06": 3.33, "DD-PBE0": 4.18, "HISS": 4.17, "HSE06, relaxed": 3.41}, {"member": "cell 8, site 82", "r²SCAN": 3.15, "HSE06": 3.6, "DD-PBE0": 4.46, "HISS": 4.55, "HSE06, relaxed": 3.63}], "agreement": {"margin": 0.05, "all methods": {"on_each_member's_sign": {"agree": 8, "disagree": 0}, "on_each_pair's_order": {"agree": 23, "disagree": 0, "too_close_to_tell": 5}}, "HSE06 against r²SCAN": {"on_each_member's_sign": {"agree": 8, "disagree": 0}, "on_each_pair's_order": {"agree": 24, "disagree": 0, "too_close_to_tell": 4}, "mean_difference": 0.434, "mean_absolute_difference_as_percent_of_the_mean_size": 13.6, "mean_absolute_difference_in_changes_between_members_as_percent_of_their_mean_size": 17.0}, "DD-PBE0 against r²SCAN": {"on_each_member's_sign": {"agree": 8, "disagree": 0}, "on_each_pair's_order": {"agree": 24, "disagree": 0, "too_close_to_tell": 4}, "mean_difference": 1.3, "mean_absolute_difference_as_percent_of_the_mean_size": 40.8, "mean_absolute_difference_in_changes_between_members_as_percent_of_their_mean_size": 15.8}, "HISS against r²SCAN": {"on_each_member's_sign": {"agree": 8, "disagree": 0}, "on_each_pair's_order": {"agree": 24, "disagree": 0, "too_close_to_tell": 4}, "mean_difference": 1.39, "mean_absolute_difference_as_percent_of_the_mean_size": 43.7, "mean_absolute_difference_in_changes_between_members_as_percent_of_their_mean_size": 27.5}, "HSE06, relaxed against r²SCAN": {"on_each_member's_sign": {"agree": 8, "disagree": 0}, "on_each_pair's_order": {"agree": 24, "disagree": 0, "too_close_to_tell": 4}, "mean_difference": 0.477, "mean_absolute_difference_as_percent_of_the_mean_size": 15.0, "mean_absolute_difference_in_changes_between_members_as_percent_of_their_mean_size": 18.3}}}, {"quantity": "the formation energy at charge +1, in eV", "methods_and_checks": ["Plane-wave PAW DFT in our DFT code, in periodic amorphous cells of about 72 metal atoms that a learned potential quenched and r²SCAN relaxed. r²SCAN found the structures, and the hybrids are single points there. DD-PBE0 has 1/ε∞ of exact exchange, and HISS is a double range-separated hybrid. Each site is an O that was chosen for having the largest share of its cell's highest filled level in r²SCAN. \"HSE06, relaxed\" is no single point, but has each structure converged again in HSE06. At each charge DFT relaxed starting structures about the site. Where a first round of those gave a form of the wanted sort, with an even number of electrons, a learned potential proposed more. The lowest form of that sort was taken, which needn't be the lowest in the cell. Where hops were searched, it then settled, step by step, into any lower minimum that it reaches with its charge kept, either over less than 0.2 eV or, if that minimum is no hop away, by a way no higher than its lowest hop. The film wasn't annealed about it. No atom comes or goes, and charge 0 is the perfect film. At +2 two O are bonded, as a peroxide. The first starts lay within about 3.5 Å of the chosen O, and were followed wherever they relaxed to. At +1 one hole is trapped, within 4.2 Å of the chosen O, and may lie on other atoms. A single hole counts as trapped if two atoms have at least 0.45 of its spin in r²SCAN, by Hirshfeld's moments. r²SCAN tends to spread a hole, and to distort the film too little about it. It may find none where a hybrid would, and the hybrids' single points may bind one too weakly. That, or a missed form, would make the correlation energy U too low. So a hole was also relaxed in HSE06 directly, with the metals pushed back from one O near the defect, and the spin set there. It began from r²SCAN's lowest minimum, or from the form with no hole, and r²SCAN's starts may include its result. In \"HSE06, relaxed\", levels and comparisons between sites take the lower of the two forms, unless that hole went over 4.2 Å away. Where it's over 0.1 eV the lower, those comparisons leave out the other methods' values that involve this charge, as a film's means always do. They leave out those values in every method where HSE06's hole didn't stay at the defect, and r²SCAN's lies over 0.2 eV above one that spread or went elsewhere. A formation energy has the Fermi level at the same method's conduction edge and has Kumagai and Oba's correction for a charge's images. A level (q/q′) is the Fermi level at which those charges' lowest forms tie. Unless they say otherwise, levels are counted from the same method's conduction edge in the perfect cell, with its atoms at rest, so a positive one is in the band. The valence edge is that cell's highest filled level, and a level under it means that the holes would rather be in the band. Two charges' forms may lie at different places, and what is calculated from both then includes the energy of that move. A site that has no such form, as one that traps nothing, has no value. At 30 sites of ten such defects in three compositions, r²SCAN's search was repeated with up to twice the starts and other random shakes. Of their 55 forms, 51 kept their energy within 0.05 eV. The other four differed by 0.3 to 0.5 eV (20 to 35% of r²SCAN's mean gap), two each way, so a search can miss a lower form. In cells four times as large, relaxed again in r²SCAN at the lower cutoff and with no new search, 55 formation energies moved by 0.13 eV, and 39 levels by 0.12 (root mean squares; both about 9% of that gap). Those of charged added O, of two holes and of two trapped electrons moved by up to 0.5. One lone hole spread further there. At the same structures, 16 r²SCAN levels differed in VASP by 0.04 eV, and 47 formation energies by 0.08 (root mean squares; 3 and 6% of that gap). From each method's conduction edge, 27 two-electron levels of added O, and of N, F or Cl in an O's place, lay on average 0.60 eV higher in r²SCAN than in the RPA with G₀W₀'s edge, and 0.42 higher in HSE06 (20 and 14% of G₀W₀'s gap). DD-PBE0's and HISS's differed from the RPA's by 2 and 4% of it (root mean squares). No energy or level of this defect in an amorphous film was compared with a measurement, so those and their trends with composition are unchecked. We found no sound measured energy of a peroxide of In, Ga or Zn. In crystals, the enthalpies of making Li₂O₂, SrO₂ and BaO₂ from their metals' oxides and O₂ were compared with measured ones, at 298 K and with r²SCAN's harmonic modes. HSE06's were too high by 0.29 eV for each added O (a root mean square; 49% of their size), which misses our bar of 0.2 eV, DD-PBE0's by 49%, HISS's by 41% and r²SCAN's by 27%. HSE06's changes between metals were off by 17% of the measured changes, within our bar of 50%. In crystalline β-Ga₂O₃ a spin resonance is put down to a hole that traps itself on one O, though that is disputed. r²SCAN's search found none there, which is a miss. HSE06's direct relaxation was added after that, and so doesn't count, but traps one, with its level 0.14 eV (3% of the gap) over the valence edge. HSE06's gap of amorphous InGaZnO₄ is 21% under measured ones, and DD-PBE0's and HISS's are 8 to 9% over."], "members": [{"member": "cell 1, site 155", "r²SCAN": 1.49, "HSE06": 1.84, "DD-PBE0": 2.26, "HISS": 2.31, "HSE06, relaxed": 1.8}, {"member": "cell 2, site 155", "r²SCAN": 1.46, "HSE06": 1.9, "DD-PBE0": 2.35, "HISS": 2.43, "HSE06, relaxed": 1.88}, {"member": "cell 3, site 112", "r²SCAN": 1.4, "HSE06": 2.09, "DD-PBE0": 2.58, "HISS": 2.71, "HSE06, relaxed": 1.97}, {"member": "cell 4, site 160", "r²SCAN": 1.53, "HSE06": 1.88, "DD-PBE0": 2.31, "HISS": 2.3, "HSE06, relaxed": 1.88}, {"member": "cell 5, site 84", "r²SCAN": 1.62, "HSE06": 2.27, "DD-PBE0": 2.74, "HISS": 2.82, "HSE06, relaxed": 2.13}, {"member": "cell 6, site 129", "HSE06, relaxed": 2.25}, {"member": "cell 7, site 138", "note": "Its defect led to a lower form of the cell.", "HSE06, relaxed": 1.96}, {"member": "cell 8, site 82", "HSE06": 2.38, "DD-PBE0": 2.88, "HISS": 3.0, "HSE06, relaxed": 1.98}], "agreement": {"margin": 0.05, "all methods": {"on_each_member's_sign": {"agree": 6, "disagree": 0}, "on_each_pair's_order": {"agree": 7, "disagree": 5, "too_close_to_tell": 3}}, "HSE06 against HSE06, relaxed": {"on_each_member's_sign": {"agree": 6, "disagree": 0}, "on_each_pair's_order": {"agree": 11, "disagree": 1, "too_close_to_tell": 3}, "mean_difference": 0.12, "mean_absolute_difference_as_percent_of_the_mean_size": 6.2, "mean_absolute_difference_in_changes_between_members_as_percent_of_their_mean_size": 119.6}, "DD-PBE0 against HSE06, relaxed": {"on_each_member's_sign": {"agree": 6, "disagree": 0}, "on_each_pair's_order": {"agree": 11, "disagree": 1, "too_close_to_tell": 3}, "mean_difference": 0.58, "mean_absolute_difference_as_percent_of_the_mean_size": 29.9, "mean_absolute_difference_in_changes_between_members_as_percent_of_their_mean_size": 144.1}, "HISS against HSE06, relaxed": {"on_each_member's_sign": {"agree": 6, "disagree": 0}, "on_each_pair's_order": {"agree": 11, "disagree": 1, "too_close_to_tell": 3}, "mean_difference": 0.655, "mean_absolute_difference_as_percent_of_the_mean_size": 33.8, "mean_absolute_difference_in_changes_between_members_as_percent_of_their_mean_size": 187.7}, "r²SCAN against HSE06, relaxed": {"on_each_member's_sign": {"agree": 5, "disagree": 0}, "on_each_pair's_order": {"agree": 4, "disagree": 3, "too_close_to_tell": 3}, "mean_difference": -0.432, "mean_absolute_difference_as_percent_of_the_mean_size": 22.4, "mean_absolute_difference_in_changes_between_members_as_percent_of_their_mean_size": 90.7}}}]}